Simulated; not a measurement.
{"formula": "Sr3WO6", "space_group": "C2/m", "property": "Bader charges", "method": {"name": "r²SCAN, with Bader's analysis of the density", "program": "our DFT code", "known_error": "In our tests on over 100 crystals, our DFT code's and VASP's mean charges of an element differed by 0.01 e in the median, and by about 0.3 e at most, in perchlorates, where our DFT code's match a calculation with all the electrons."}, "notes": ["A Bader charge is not an oxidation state: in a salt it's usually smaller, and in an alloy it also counts how the atoms share the space.", "Our own script averages the atoms' charges, and gives any maximum of the density on a bond between two like atoms of a non-metal or metalloid to those atoms.", "The values leave out spin–orbit coupling.", "The remaining notes are on the crystal's structure and ground state.", "In a wide-gap oxide of Ti, V, Nb, Ta, Mo or W, the gap in r²SCAN is typically 0 to 15% below the measured edge of absorption, by our tests."], "values": {"mean_charges_e": {"Sr": 1.62, "W": 3.15, "O": -1.33}, "mean_basin_volumes_Å3": {"Sr": 16.9, "W": 8.5, "O": 14.9}}, "structure": {"cell": {"a": 10.099, "b": 5.902, "c": 5.984, "beta": 123.55}, "sites": [["Sr", "2a", 0, 0, 0], ["Sr", "4i", 0.2445, 0, 0.7233], ["W", "2d", 0, 0.5, 0.5], ["O", "4i", 0.2878, 0, 0.1789], ["O", "8j", 0.0637, 0.2712, 0.3479]], "relaxed_in": "r²SCAN", "starting_structure": "a calculated one from the Alexandria database"}, "ground_state": {"method": "r²SCAN", "program": "our DFT code", "energy_above_hull_meV_per_atom": 25, "magnetic_order": "none"}, "notes_on_the_results": {"notes": ["The remaining notes are on the crystal's structure and ground state.", "The crystal lies 25 meV per atom above another structure of this formula, one from the Materials Project in space group P1."]}, "run_times": {"this_property": ["Our DFT code, r²SCAN single point with Bader charges (10 atoms, 294 k-points): 9 s on 4 vCPUs (AMD EPYC)."]}}